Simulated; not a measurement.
{"formula": "W2Mn2Fe2GaAl", "space_group": "P-4m2", "property": "magnetocrystalline anisotropy and orbital moments", "method": {"name": "r²SCAN with spin–orbit coupling, in the projected form, by second variation, summed by tetrahedra, without the spins' canting", "program": "dft", "known_error": "On 20 ferromagnetic metals in our tests, given their measured structures and orders, it had the measured easy direction for 16 and the anisotropy constant within a factor of two for 10, but another order can reverse its sign. r²SCAN has no unique form for spins that can tilt. On 60 random magnets with small cells, in the DFT code but with smearing, older PAW data and coarser k-meshes, the spin–orbit part in its multicollinear form, which we trust less, differed from the projected form's by a median of 21%, and had the other sign for 6."}, "notes": ["With so heavy an element, second variation can be a third off a self-consistent result.", "The anisotropy is for 0 K, and includes the dipolar energy. We haven't tested the orbital moments against measurements.", "The remaining notes are on the crystal's structure and ground state.", "r²SCAN puts the magnetic metals Cr, Fe and Co too low in energy beside many of their compounds, so one that has been made can seem unstable, most of all where that element is among its competing phases.", "r²SCAN can give a metal moments that are too large, or that the real one lacks, and can choose the wrong order."], "values": {"anisotropy_constant_MJ_per_m3": -2.2, "anisotropy_energy_meV_per_magnetic_atom": -0.36, "easy_plane_at_right_angles_to": "c", "direction_is_clear_of_the_k_point_error": true, "orbital_moments_μB": {"spins along c": {"Mn": 0.05, "Fe": 0.099}, "spins along a": {"Mn": 0.022, "Fe": 0.075}}}, "structure": {"cell": {"a": 4.222, "c": 5.941}, "sites": [["W", "1a", 0, 0, 0], ["W", "1c", 0.5, 0.5, 0.5], ["Mn", "2g", 0, 0.5, 0.25], ["Fe", "2g", 0, 0.5, 0.7495], ["Ga", "1b", 0.5, 0.5, 0], ["Al", "1d", 0, 0, 0.5]], "relaxed_in": "r²SCAN", "starting_structure": "a calculated one from the Open Quantum Materials Database"}, "ground_state": {"method": "r²SCAN", "program": "dft", "energy_above_hull_meV_per_atom": 129, "magnetic_order": "antiferromagnetic"}, "notes_on_the_results": {"notes": ["In the calculated order, spins are opposed in 1/3 of the Fe–Mn pairs at 2.98 Å and in 2/3 of the Fe–Fe pairs at 4.21 Å. The real crystal's pattern can be another.", "Spin–orbit coupling is added to the collinear state by second variation. In r²SCAN the spin moments within atomic spheres are Mn ±2.48, Fe ±2.36 μB. The magnetic atoms are taken to be those of Mn and Fe.", "The spins lie in the plane at right angles to c. Along c they cost 0.363 meV per magnetic atom more, so K = −2.20 MJ/m³, to within about 0.06 from the k-points and how they are summed.", "In meV per magnetic atom, the energy along a less that along c is made of −0.299 from spin–orbit coupling in second variation with smearing, +0.006 from removing the smearing and −0.070 from the dipolar fields between the atoms (without a sample's shape). Half the change in each element's spin–orbit energy is W −0.378, Mn +0.009, Fe +0.061, Ga +0.025, Al +0.005. That splits what two elements cause together equally between them, and would add up to the first part if second order were exact.", "Orbital moments are means over a site's atoms, projected on orthogonalised (Löwdin) atomic orbitals, in second variation, and positive where parallel to the atom's spin.", "The dipolar part is summed over the spin density of the run without spin–orbit coupling. It leaves out each atom's field on itself, taking an atom to be all the points that lie nearest to it. With touching spheres as the atoms, it would be −0.067 meV per magnetic atom, in place of −0.070.", "In its projected form, r²SCAN sees the spin density only along the direction that is being tested, so a tilt of the spins away from that direction has no exchange field. Symmetry lets the spins cant when they lie along some of these directions. The projected form leaves out the energy of that canting, which can exceed the whole anisotropy, and reverse its sign.", "The finest k-mesh has 4,536 points. The directions' energies are summed on it by tetrahedra, which have no smearing but converge more slowly with the k-mesh. The density, the spin and orbital moments and the elements' shares have a Gaussian smearing of 0.1 eV. The PAW data and the cutoff, of 561 eV, are the defaults of the DFT code."]}, "run_times": {"this_property": ["r²SCAN single point (8 atoms, 567 k-points, spin-polarised): 2.1 min on 4 vCPUs (Intel Xeon).", "NumPy and SciPy, dipolar sum over the spin density: 10 s on 4 vCPUs (Intel Xeon).", "r²SCAN single point with force-theorem magnetic anisotropy, continued from the converged state (8 atoms, 567 k-points, 4,536-point k-mesh for the non-self-consistent bands, spin-polarised): 11 min on 4 vCPUs (Intel Xeon).", "Together these used 53 vCPU-minutes."]}}